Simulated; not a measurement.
{"formula": "CuGa2AsSe2", "space_group": "I-4m2", "property": "point defect", "of": {"defect": "Ga on Cu's site"}, "method": {"name": "HSE06 supercell at one k-point, with the atoms held where r²SCAN left them after a search in PBEsol, and corrected for its size", "program": "VASP 6.6.1, with our DFT code for the band gap and the permittivities, and pydefect 0.10.1 for the correction", "known_error": "This sort of defect wasn't checked systematically, but donors' levels deeper than 0.1 eV were 0.3 eV from measured ones on average, and anion vacancies' 0.5 eV."}, "notes": ["Charges from +2 to −2 were calculated, in a supercell of 54 atoms whose images lie 11.9 Å apart. There, at one mean-value k-point, away from Γ, VASP relaxed 16 defect structures with PBEsol, and then, with r²SCAN, the best at each charge that the defect held. A relaxation stops, often at its first step in the second functional, once it is predicted to gain under 4 meV more in the first or 8 meV in the second, and that gain is counted. One that runs out of steps may have up to 50 meV left. The size correction (after Kumagai and Oba) uses a static permittivity of 11.2 to 12.2 by axis, from our DFT code's perturbation theory with r²SCAN. That functional gives this crystal a direct gap of only 0.19 eV, so the permittivity is a rough one, from a coarse k-mesh that avoids the points of high symmetry.", "A shallow level's depth isn't the hybrid's own, since the model takes its mass and permittivity from the study in r²SCAN.", "The remaining notes are on the crystal's structure and ground state.", "r²SCAN puts Cu's and Ag's filled d levels too high, so such a compound's gap is typically 0.6 to 1.1 eV too narrow, and can close."], "caution": "Some of these results are doubtful; see the notes after them.", "structure": {"cell": {"a": 3.963, "c": 16.921}, "sites": [["Cu", "2a", 0, 0, 0], ["Ga", "4e", 0, 0, 0.3337], ["As", "2c", 0, 0.5, 0.25], ["Se", "4f", 0, 0.5, 0.5803]], "relaxed_in": "r²SCAN", "starting_structure": "a calculated one, made by putting other elements into a structure from the Materials Project or the Crystallography Open Database and relaxing it with the learned potential PET-OMat"}, "values": {"host_band_gap_eV": 0.89, "stable_charges": [2, 1, 0], "transition_levels": [{"charges": "+2/+1", "above_valence_band_eV": 0.85, "below_conduction_band_eV": 0.03, "kind": "shallow donor"}, {"charges": "+1/0", "above_valence_band_eV": 0.89, "below_conduction_band_eV": 0.0, "kind": "shallow donor"}]}, "ground_state": {"method": "r²SCAN", "program": "our DFT code", "energy_above_hull_meV_per_atom": 12, "magnetic_order": "none"}, "notes_on_the_results": {"notes": ["VASP then ran HSE06 on three of the defect's structures and on the perfect cell, with the atoms held. Those are the states that were stable in r²SCAN or might become so, and the hybrid hasn't tested any other charge. The valence-band top is the perfect cell's highest level, moved by r²SCAN's step from its k-point to the true top, and the gap of 0.9 eV is HSE06's by our DFT code.", "As the Fermi level rises through the gap, the defect's charge goes from +2 to +1, then 0. (+2/+1) is shallow: no deeper state of its electron was found, and a hydrogen-like model with a calculated band mass of 0.086 free-electron masses binds it by roughly 0.034 eV. (+1/0) is shallow: no deeper state of its electron was found, and a hydrogen-like model with a calculated band mass of 0.086 free-electron masses binds it by under 0.01 eV. No negative state was found to be stable in the gap.", "Counting from the valence-band top, the study from r²SCAN's energies, in the same gap, has (+2/+1) shallow, about 0.034 eV from the conduction-band bottom by a hydrogen-like model; (+1/0) shallow, under 0.01 eV from the conduction-band bottom by a hydrogen-like model.", "At a charge of +2, it has 4 Se at 2.44 Å, where Cu had 4 Se at 2.40 Å.", "With so narrow a gap in r²SCAN the bands are far from parabolic, so the band mass is rough, and so is a shallow level's depth. Only the nearest neighbours are listed, so longer bonds may be left out."]}, "run_times": {"this_property": ["Our DFT code, r²SCAN single point (6 atoms, 64 k-points): 6 s on 4 vCPUs (AMD EPYC).", "Our DFT code, HSE06 single point with band energies, 2 runs (6 atoms, 147 k-points): 45 s (bands at 1 k-point) and 72 s (bands at 3 k-points) on 16 vCPUs (AMD EPYC).", "Our DFT code, HSE06 single point (6 atoms, 147 k-points): 40 s on 16 vCPUs (AMD EPYC).", "Our DFT code, r²SCAN single point with band energies (6 atoms, 144 k-points, bands at 4 k-points): 8 s on 4 vCPUs (AMD EPYC).", "Our DFT code, r²SCAN DFPT permittivity and Born charges with their ground state (6 atoms, 64 k-points): 4.4 min on 4 vCPUs (AMD EPYC).", "Our DFT code, r²SCAN DFPT Γ-point phonons with their ground state (6 atoms, 64 k-points): 14 min on 4 vCPUs (AMD EPYC).", "pydefect, finite-size charge corrections, 23 runs: 1 to 3 s each on 4 vCPUs, summing to 54 s.", "Its runs, timed or not, include those on the perfect crystal, and the semilocal search for the defect's structures."]}}